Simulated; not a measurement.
{"formula": "CaCr3(BO3)4", "space_group": "R32", "property": "Bader charges", "method": {"name": "r²SCAN+U (U = 1 eV on Cr), with Bader's analysis of the density", "program": "our DFT code", "known_error": "In our tests on over 100 crystals, our DFT code's and VASP's mean charges of an element differed by 0.01 e in the median, and by about 0.3 e at most, in perchlorates, where our DFT code's match a calculation with all the electrons."}, "notes": ["Sites are numbered by element in the order of the structure's list, and are given only where an element's atoms differ by 0.05 e or more.", "A Bader charge is not an oxidation state: in a salt it's usually smaller, and in an alloy it also counts how the atoms share the space.", "Our own script averages the atoms' charges, and gives any maximum of the density on a bond between two like atoms of a non-metal or metalloid to those atoms.", "Electrons between the atoms, as in an electride, count as an atom's unless the density has a maximum there.", "The remaining notes are on the crystal's structure and ground state.", "r²SCAN+U can choose the wrong magnetic order, or give one to a crystal that really has none."], "caution": "The crystal's structure or ground state is in some doubt; see the notes after the results.", "structure": {"cell": {"a": 9.474, "c": 7.409}, "sites": [["Ca", "3a", 0, 0, 0], ["Cr", "9d", 0.5533, 0, 0], ["B", "3b", 0, 0, 0.5], ["B", "9e", 0.4433, 0, 0.5], ["O", "9e", 0.5897, 0, 0.5], ["O", "9e", 0.8543, 0, 0.5], ["O", "18f", 0.0289, 0.216, 0.1907]], "relaxed_in": "r²SCAN+U (U = 1 eV on Cr)", "starting_structure": "a calculated one from the Alexandria database"}, "values": {"mean_charges_e": {"Ca": 1.65, "Cr": 2.02, "B": 2.42, "O": -1.45}, "charges_of_unlike_sites_e": {"O1": -1.45, "O2": -1.41, "O3": -1.47}, "mean_basin_volumes_Å3": {"Ca": 11.7, "Cr": 7.4, "B": 1.5, "O": 12.7}}, "ground_state": {"method": "r²SCAN+U", "program": "our DFT code", "energy_above_hull_meV_per_atom": 40, "magnetic_order": "ferromagnetic"}, "notes_on_the_results": {"notes": ["The remaining notes are on the crystal's structure and ground state.", "The ground state's Fermi level lies about 0.3 eV below a gap of about 2.7 eV, with 1 hole between them for every 20 atoms. A functional without exact exchange, or a high symmetry, can spread out a carrier that the real crystal traps.", "The crystal comes out as a metal with its U, which suits insulators: a U favours moments, and an order of charges or orbitals that would open a gap can be missed."]}, "run_times": {"this_property": ["Our DFT code, r²SCAN+U single point with Bader charges (20 atoms, 8×8×8 k-mesh, spin-polarised): 61 s on 16 vCPUs (AMD EPYC)."]}}